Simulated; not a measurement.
{"formula": "La3RhGa", "space_group": "C2/m", "property": "plasma frequency and Fermi velocity", "method": {"name": "r²SCAN", "program": "The DFT code and BoltzTraP2 26.3.1", "known_error": "In our tests on 28 metals, its plasma frequencies missed the measured ones by 13% in the median and were mostly too high, most of all in the magnets Fe and FeSn, at 1.7 and 2.6 times the measured."}, "notes": ["BoltzTraP2 interpolated the bands from 13208 irreducible k-points. The sums over the Fermi surface are at 300 K, without spin–orbit coupling. The plasma frequency is Drude's, unscreened. All electrons are taken to have one mean free path λ, which isn't calculated. Correlations that make electrons heavier are left out."], "structure": {"cell": {"a": 11.75, "b": 5.473, "c": 9.496, "beta": 111.98}, "sites": [["La", "4i", 0.1232, 0, 0.413], ["La", "4i", 0.3466, 0, 0.8643], ["La", "4i", 0.3747, 0, 0.2297], ["Rh", "4i", 0.3948, 0, 0.5575], ["Ga", "4i", 0.0867, 0, 0.9443]], "relaxed_in": "r²SCAN", "starting_structure": "a calculated one from the Alexandria database"}, "values": {"plasma_frequency_eV": 2.57, "rms_fermi_velocity_1e5_m_per_s": 3.13, "resistivity_times_mean_free_path_1e-16_ohm_m2": 24.9, "lowest_plasma_frequency_eV": 2.43, "highest_plasma_frequency_eV": 2.81, "resistivity_times_mean_free_path_along_best_axis_1e-16_ohm_m2": 21.5, "resistivity_times_mean_free_path_along_worst_axis_1e-16_ohm_m2": 27.3}, "ground_state": {"method": "r²SCAN", "program": "dft", "energy_above_hull_meV_per_atom": 62, "magnetic_order": "none"}, "notes_on_the_results": {"notes": ["The plasma frequency is 2.81 eV at 19° from a, 2.45 at 19° from the normal to the ab plane and 2.43 along b, with a root mean square of 2.57. On their own k-mesh, these sums have 0.73 states per eV and atom at the Fermi level.", "The resistivity times λ is 21.5 × 10⁻¹⁶ Ω m² at 19° from a, 26.8 along b and 27.3 at 19° from the normal to the ab plane, with a harmonic mean of 24.9."]}, "run_times": {"this_property": ["r²SCAN single point with band energies, 21 runs (10 atoms, 192 k-points): from 16 s (bands at 85 k-points) to 76 s (bands at 1,450 k-points) on 16 vCPUs (AMD EPYC), summing to 19 min.", "BoltzTraP2, band interpolation and Boltzmann transport, 4 runs (10 atoms): from 3 s (6 bands, 85 irreducible k-points) to 13 s (7 bands, 1,514 irreducible k-points) on 4 vCPUs (AMD EPYC), summing to 24 s.", "BoltzTraP2, band interpolation and Boltzmann transport, 2 runs (10 atoms, 7 bands): 78 s (4,348 irreducible k-points) and 8.7 min (13,208 irreducible k-points) on 32 vCPUs (AMD EPYC).", "Together these used 10 vCPU-hours."]}}